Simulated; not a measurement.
{"formula": "Y3ScSn2", "space_group": "Ibam", "property": "Bader charges", "method": {"name": "r²SCAN, with Bader's analysis of the density", "program": "our DFT code", "known_error": "In our tests on over 100 crystals, our DFT code's and VASP's mean charges of an element differed by 0.01 e in the median, and by about 0.3 e at most, in perchlorates, where our DFT code's match a calculation with all the electrons."}, "notes": ["Sites are numbered by element in the order of the structure's list, and are given only where an element's atoms differ by 0.05 e or more.", "A Bader charge is not an oxidation state: in a salt it's usually smaller, and in an alloy it also counts how the atoms share the space.", "Our own script averages the atoms' charges, and gives any maximum of the density on a bond between two like atoms of a non-metal or metalloid to those atoms.", "Electrons between the atoms, as in an electride, count as an atom's unless the density has a maximum there.", "The values leave out spin–orbit coupling."], "caution": "The crystal's structure or ground state is in some doubt; see the notes after the results.", "values": {"mean_charges_e": {"Y": 1.2, "Sc": 1.06, "Sn": -2.32}, "charges_of_unlike_sites_e": {"Y1": 1.09, "Y2": 1.25}, "mean_basin_volumes_Å3": {"Y": 20.9, "Sc": 16.3, "Sn": 44.0}}, "structure": {"cell": {"a": 6.351, "b": 16.607, "c": 6.336}, "sites": [["Y", "4a", 0, 0, 0.25], ["Y", "8j", 0.2508, 0.1734, 0], ["Sc", "4b", 0.5, 0, 0.25], ["Sn", "8j", 0.243, 0.3648, 0]], "relaxed_in": "r²SCAN", "starting_structure": "a calculated one from the Alexandria database"}, "ground_state": {"method": "r²SCAN", "program": "our DFT code", "energy_above_hull_meV_per_atom": 47, "magnetic_order": "ferromagnetic", "kind_of_order_is_decided_in_this_method": false}, "notes_on_the_results": {"notes": ["The remaining notes are on the crystal's structure and ground state.", "The magnetic order is undecided, since the lowest states are too close to rank with confidence. DFT often gives a metal weak moments that the real one lacks, so this one's may not be real."]}, "run_times": {"this_property": ["Our DFT code, r²SCAN single point with Bader charges (12 atoms, 256 k-points, spin-polarised): 51 s on 16 vCPUs (AMD EPYC)."]}}